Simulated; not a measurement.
{"formula": "Ga2AsP", "space_group": "I-42d", "property": "elastic stiffness", "method": {"name": "r²SCAN, from the stresses under strains of about 1% with the atoms relaxed, at 0 K", "program": "dft", "known_error": "In our tests of r²SCAN on semiconductors and insulators without moments, the bulk modulus was typically 6% from the measured one (167 crystals), and the shear modulus 4%, mostly too high (57)."}, "notes": ["The constants are the independent ones, in Voigt's notation, with x along a and y in the plane of a and b.", "The first three moduli are a polycrystal's, as Hill's means of Reuss's and Voigt's bounds, and they give the sound speeds and the Debye temperature. The hydrostatic bulk modulus is a single crystal's, in the limit of zero pressure. The minimum conductivity is Cahill's estimate of what vibrations alone would carry in the same solid fully disordered, at high temperature, and isn't the crystal's.", "An elastically stable crystal can still have unstable vibrations.", "The remaining notes are on the crystal's structure and ground state.", "The gap in r²SCAN is typically 20 to 30% too narrow, by our tests."], "values": {"bulk_modulus_GPa": 79.9, "shear_modulus_GPa": 52.7, "young_modulus_GPa": 130, "poisson_ratio": 0.23, "elastically_stable": true, "elastic_constants_GPa": {"C11": 130, "C12": 55.0, "C13": 55.2, "C33": 129, "C44": 66.8, "C66": 66.4}, "density_g_per_cm3": 4.75, "hydrostatic_bulk_modulus_GPa": 79.9, "bulk_modulus_bounds_GPa": [79.9, 79.9], "shear_modulus_bounds_GPa": [50.6, 54.9], "universal_anisotropy_index": 0.42, "bulk_over_shear_modulus": 1.52, "young_moduli_along_x_y_z_GPa": [96.7, 96.7, 96.3], "linear_compressibilities_along_x_y_z_per_TPa": [4.17, 4.17, 4.17], "longitudinal_sound_speed_km_per_s": 5.62, "transverse_sound_speed_km_per_s": 3.33, "mean_sound_speed_km_per_s": 3.69, "debye_temperature_K": 395, "minimum_lattice_thermal_conductivity_W_per_m_K": 0.89}, "structure": {"cell": {"a": 5.558, "c": 11.105}, "sites": [["Ga", "8d", 0.2621, 0.25, 0.125], ["As", "4a", 0, 0, 0], ["P", "4b", 0, 0, 0.5]], "relaxed_in": "r²SCAN", "starting_structure": "a calculated one from the Alexandria database"}, "ground_state": {"method": "r²SCAN", "program": "dft", "energy_above_hull_meV_per_atom": 3, "magnetic_order": "none"}, "notes_on_the_results": {"notes": ["The remaining notes are on the crystal's structure and ground state.", "An estimate puts this formula's other structure higher. It rests on a stored DFT result in the DFT code's r²SCAN+rVV10, shifted by a fit to the scale of the DFT code's r²SCAN. Only the shift depends on a structure that a learned potential relaxed."]}, "run_times": {"this_property": ["r²SCAN relaxation in a fixed cell for the elastic constants, 2 runs (8 atoms, 147 k-points, 4 steps): 25 to 34 s each on 16 vCPUs.", "r²SCAN relaxation in a fixed cell for the elastic constants, 2 runs (8 atoms, 147 k-points, 4 steps): 27 to 61 s each on 4 vCPUs.", "Together these used 22 vCPU-minutes."]}}